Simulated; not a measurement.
{"step": "SiH2Br2* → SiH2Br* + Br*", "face": "Mo₃Si(110)", "about": "Part of a network of reactions for the thermal atomic layer deposition of Mo3Si on itself. The slab was cut from the crystal at rev-vdW-DF2's lattice (a = 4.891 Å), and is 6.7 Å thick, with its lowest 44% of atoms held and Si outermost. In rev-vdW-DF2 it had the lowest surface energy of 15 endings of 5 low-index faces that aren't polar, each in its smallest cell, at chemical potentials midway between those of the film's equilibria with its two neighbouring solids. In rev-vdW-DF2's tests of this slab with Cl, CO and an adatom, a finer k-mesh than the energies' moved an energy of adsorption by up to 0.008 eV (0.5%), a wider cell (where the site was the same) by 0.005 eV (0.3%), and more held layers by 0.05 eV (3.1%), where the percentages are of those energies' mean size.", "method": "Plane-wave PAW DFT in our DFT code. rev-vdW-DF2 made the structures and vibrations, from starts that learned potentials proposed, and r²SCAN+rVV10, optB88-vdW and RPBE are single points on those structures. optB88-vdW is close kin to rev-vdW-DF2, so their agreement shows little, and RPBE has no dispersion, so it binds large fragments too weakly. A star marks what is adsorbed. Each fragment is alone in its cell on a clean face, where a film that grows is crowded and rough. Energies are electronic, with no zero-point energy unless they say so. The slab is Mo48Si24, with its lowest 32 atoms held, in a cell of 1.35 nm² by 22.5 Å, with a dipole correction. Its k-mesh is 2×2 shifted for structures and 3×3 shifted for energies, which are extrapolated from a Gaussian smearing of 0.2 eV. Each energy had a search for lower electronic states. rev-vdW-DF2's also tested for a magnet, and the other methods have spin only where it found one. Wavenumbers are with the slab held still, so by the reduced mass the stretch of a bond to one of its atoms is too low, by up to about half where that atom is much the lighter. Reactants and products are each at their lowest found, and apart, from runs that aren't among those timed here. For a metal complex that any cycle doses, a whole silane, H2, O2, O3 and N2O, that is only among the forms in which it lands from the gas. Free molecules and solids were relaxed in rev-vdW-DF2 too, in cells and meshes of their own, and each method has one cutoff for them and the slab. Atoms count as bonded within 1.22 times the sum of their covalent radii plus 0.1 Å, and hollows of different stacking aren't told apart.", "search": "The learned potential PET-MAD began 18 scans and 40 guesses with the bonds half made, and refined the lowest, which it also tried at 24 other places. Another learned potential climbed from 32 copies of the lowest tops. DFT tried 4 of the lowest paths, and a lower one may exist. Moves between sites and conformers are taken to be faster than the step. One calculator jumped between all these structures, which is the likely cause of any warning on its trajectory's energy.", "known_errors": ["Against 15 barriers of small molecules on Ru, Rh, Ir and NiAl, derived from measurements (three are those of functionals that match molecular beams, one of them RPBE), the mean absolute error was 0.41 eV (46% of the mean size) in rev-vdW-DF2, 0.50 (55%) in r²SCAN+rVV10, 0.35 (39%) in optB88-vdW and 0.16 (18%) in RPBE. On average rev-vdW-DF2 put the 7 from the gas 0.56 eV (77%) too low, the 5 splittings on the surface 0.29 eV (31%) too low and the 3 recombinations 0.28 eV (22%) too high. In rev-vdW-DF2, 29 differences between them of over 0.2 eV (0.87 on average) were 58% off, and 86% had the right sign. So rev-vdW-DF2 missed our pass mark (0.2 eV and 25%, with differences under 50% off and 85% right in sign). RPBE met it. Trends between faces are barely tested. No measured case had a halogen, a precursor or a large ligand, or was on Mo or a silicide.", "A random 162 steps were searched again on PET-MAD alone, about three times as hard and from another seed. In rev-vdW-DF2 its top was over 0.1 eV lower (about 14% of a typical barrier) in 24, and that much higher in 11. Only 10 of the lower ones were converged saddles that lead to the products, and those were at most 0.5 eV lower.", "As a test of the program alone, VASP made r²SCAN+rVV10 single points on the same structures for 1099 steps of smaller fragments without spin. Its barriers differed from our DFT code's by a mean 0.004 eV (0.6% of their mean size), and by at most 0.03."], "outcome": "The top is a saddle that was converged on DFT's forces, with a negative curvature along its mode. DFT relaxations from its two sides gave the structures before and after it. Those could stop at 0.05 eV/Å, so either may be a shelf and no true minimum.", "top_above_the_reactants_eV": {"rev-vdW-DF2": 0.23, "r²SCAN+rVV10": 0.23, "optB88-vdW": 0.24, "RPBE": 0.26, "range": "0.03 eV, 12% of their mean size (0.01 eV without RPBE)"}, "top_above_the_free_molecule_eV": {"rev-vdW-DF2": -1.45, "r²SCAN+rVV10": -1.56, "optB88-vdW": -1.32, "RPBE": -0.56, "range": "1.00 eV, 82% of their mean size (0.24 eV without RPBE)", "signs": "agree"}, "reaction_energy_eV": {"rev-vdW-DF2": -0.11, "r²SCAN+rVV10": 0.01, "optB88-vdW": -0.17, "RPBE": -0.04, "range": "0.18 eV, of values near zero (0.18 eV without RPBE)", "signs": "too near zero to tell"}, "rates": {"about": "By transition-state theory, at kT/h over the highest in free energy of the top and the two sides, with no tunnelling, diffusion or count of equivalent paths. Where two fragments meet, a constant is per site, and is to be multiplied by both coverages. The adsorbate's atoms vibrate harmonically on a rigid slab, with imaginary modes and those under 50 cm⁻¹ raised to that, which understates the entropy of what is loosely bound.", "°C": [200, 300, 400], "forward": {"rev-vdW-DF2_zero_point_change_to_the_top_eV": -0.02, "rev-vdW-DF2_prefactor_over_the_top_at_300_°C_per_s": "2.8e+12", "log10_rate_constant_per_s": {"rev-vdW-DF2": [10.2, 10.6, 10.9], "r²SCAN+rVV10": [10.3, 10.7, 10.9], "optB88-vdW": [10.1, 10.5, 10.8], "RPBE": [9.9, 10.3, 10.7], "range": [0.4, 0.4, 0.2], "range_without_RPBE": [0.2, 0.2, 0.1]}}, "backward": {"rev-vdW-DF2_zero_point_change_to_the_top_eV": -0.02, "rev-vdW-DF2_prefactor_over_the_top_at_300_°C_per_s": "1.3e+12", "log10_rate_constant_per_s": {"rev-vdW-DF2": [8.7, 9.3, 9.7], "r²SCAN+rVV10": [10.0, 10.4, 10.6], "optB88-vdW": [8.0, 8.7, 9.2], "RPBE": [9.2, 9.7, 10.1], "range": [2.0, 1.7, 1.4], "range_without_RPBE": [2.0, 1.7, 1.4]}}, "from_the_gas": {"about": "Of an ideal gas that is trapped at every collision, and then either leaves or takes this step, on 15 sites a nm².", "collisions_per_site_and_s_at_10_Pa": [5900.0, 5300.0, 4900.0], "log10_chance_per_collision": {"rev-vdW-DF2": [0.0, 0.0, 0.0], "r²SCAN+rVV10": [0.0, 0.0, 0.0], "optB88-vdW": [0.0, 0.0, 0.0], "RPBE": [0.0, -0.2, -0.6], "range": [0.0, 0.2, 0.6], "range_without_RPBE": [0.0, 0.0, 0.0]}}}, "in_rev-vdW-DF2": {"apart": {"SiH2Br2*": "Si to 2 Mo and 2 Si; H to 1 Mo (×2)", "Br*": "Br to 1 Mo and 1 Si", "SiH2Br*": "Si to 2 Mo and 2 Si; H to 1 Mo"}, "along_the_path": {"before": {"eV_against_the_top_on_the_structures_mesh": -0.22, "parting_Si2–Br5_Å": 2.29, "bonded": "Si to 2 Mo and 2 Si; H to 1 Mo (×2)"}, "top": {"eV_against_the_top_on_the_structures_mesh": 0.0, "parting_Si2–Br5_Å": 2.9, "bonded": "Si to 2 Mo and 2 Si; H to 1 Mo (×2); Br to 1 Si"}, "after": {"eV_against_the_top_on_the_structures_mesh": -0.26, "parting_Si2–Br5_Å": 3.67, "bonded": "Si to 2 Mo and 1 Si; H to 1 Mo (×2); Br to 1 Mo and 1 Si"}}, "at_the_top": {"bonds_to_the_slab_Å": {"Si2–Si(s)": [2.44, 2.8], "Si2–Mo(s)": [2.5, 2.51], "H3–Mo(s)": [1.83], "H4–Mo(s)": [1.84], "Br5–Si(s)": [2.43]}, "own_bonds_Å": {"Br1–Si2": 2.22, "Si2–H3": 1.71, "Si2–H4": 1.69, "Si2–Br5": 2.9}, "bader_charge_e": -0.76, "bader_charges_e": {"Br1": -0.62, "Si2": 1.41, "H3": -0.48, "H4": -0.5, "Br5": -0.57}, "work_function_eV": {"clean": 4.7, "with_it": 4.86}, "d_band_centre_of_the_bonded_atoms_when_clean_eV": -0.28, "largest_move_of_a_slab_atom_Å": 0.16, "wavenumbers_cm-1": "52i 43 46 66 98 144 185 237 481 539 552 1047 1088 1489 1523", "structure_Å": "Br1 0.00 0.00 3.56; Si2 0.75 0.19 1.48; H3 0.51 1.87 1.37; H4 1.55 -1.30 1.38; Br5 3.37 0.97 2.44; Mo(s) 1.41 -1.25 -0.46; Mo(s) 0.60 1.78 -0.46; Si(s) -1.07 -0.43 -0.02; Si(s) 3.03 0.95 0.04"}}, "doubts": ["Some of these results are doubtful; see the notes after them."], "notes_on_the_results": {"doubts": ["On PET-MAD the molecule broke as it landed in 28 of 112 tries, so it probably also has a faster way to split than this one."]}, "run_times": ["a search for a fragment's poses with the learned potential PET-MAD (77 atoms): 767 s on 16 vCPUs (AMD EPYC).", "a search for a step's saddles with the learned potential PET-MAD (77 atoms): 1,305 s on 16 vCPUs (AMD EPYC).", "rev-vdW-DF2 search for a saddle and its ends in our DFT code, with the learned potential PET-MAD choosing the steps, 2 runs (77 atoms): 420 to 855 s each on 16 vCPUs (AMD EPYC).", "rev-vdW-DF2 relaxation of a slab in our DFT code (72 atoms): 31 s on 16 vCPUs (AMD EPYC).", "rev-vdW-DF2 single point on a slab in our DFT code, with a search for lower electronic states, 3 runs (72 to 77 atoms): 19 to 318 s each on 16 vCPUs (AMD EPYC).", "r²SCAN+rVV10 single point on a slab in our DFT code, with a search for lower electronic states, 2 runs (72 to 77 atoms): 95 to 175 s each on 16 vCPUs (AMD EPYC).", "optB88-vdW single point on a slab in our DFT code, with a search for lower electronic states, 2 runs (72 to 77 atoms): 30 to 96 s each on 16 vCPUs (AMD EPYC).", "RPBE single point on a slab in our DFT code, with a search for lower electronic states, 2 runs (72 to 77 atoms): 39 to 67 s each on 16 vCPUs (AMD EPYC).", "searches for saddles and their ends with a learned potential, and not DFT (77 atoms): 19 s on one shared H100.", "rev-vdW-DF2 force constants of an adsorbate by finite differences in our DFT code (77 atoms): 586 s on 16 vCPUs (AMD EPYC)."]}